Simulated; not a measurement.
{"formula": "Hf2NiPtCu2Al2", "space_group": "P-4m2", "property": "Bader charges", "method": {"name": "r²SCAN, with Bader's analysis of the density", "program": "our DFT code", "known_error": "In our tests on over 100 crystals, our DFT code's and VASP's mean charges of an element differed by 0.01 e in the median, and by about 0.3 e at most, in perchlorates, where our DFT code's match a calculation with all the electrons."}, "notes": ["Sites are numbered by element in the order of the structure's list, and are given only where an element's atoms differ by 0.05 e or more.", "A Bader charge is not an oxidation state: in a salt it's usually smaller, and in an alloy it also counts how the atoms share the space.", "Our own script averages the atoms' charges, and gives any maximum of the density on a bond between two like atoms of a non-metal or metalloid to those atoms.", "Electrons between the atoms, as in an electride, count as an atom's unless the density has a maximum there.", "The values leave out spin–orbit coupling."], "structure": {"cell": {"a": 4.368, "c": 6.247}, "sites": [["Hf", "2g", 0, 0.5, 0.238], ["Ni", "1a", 0, 0, 0], ["Pt", "1c", 0.5, 0.5, 0.5], ["Cu", "1b", 0.5, 0.5, 0], ["Cu", "1d", 0, 0, 0.5], ["Al", "2g", 0, 0.5, 0.7564]], "relaxed_in": "r²SCAN", "starting_structure": "a calculated one from the Open Quantum Materials Database"}, "values": {"mean_charges_e": {"Hf": 1.6, "Ni": -1.55, "Pt": -2.56, "Cu": -0.82, "Al": 1.27}, "charges_of_unlike_sites_e": {"Cu1": -0.96, "Cu2": -0.68}, "mean_basin_volumes_Å3": {"Hf": 13.0, "Ni": 18.0, "Pt": 25.8, "Cu": 15.4, "Al": 9.2}}, "ground_state": {"method": "r²SCAN", "program": "our DFT code", "energy_above_hull_meV_per_atom": 38, "magnetic_order": "none"}, "run_times": {"this_property": ["Our DFT code, r²SCAN single point with Bader charges (8 atoms, 720 k-points): 51 s on 4 vCPUs (AMD EPYC)."]}}